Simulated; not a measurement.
{"formula": "CaAu4Zn2Al", "space_group": "R-3m", "property": "relaxed structure and formation energy", "method": {"name": "r²SCAN", "program": "our DFT code", "known_error": "On alloys and other crystals with few anions or none in our tests, it missed measured formation enthalpies by 0.05 eV per atom and volumes by 1.5% on average. Its competing phases and elements may have used any of our builds. Put on one zero, their energies agreed within 0.13 meV per atom in nine of ten, but about one magnetic run in fifty ended in another state."}, "notes": ["A learned potential took the relaxation's first steps, and DFT finished it. No distortion of lower symmetry was looked for, except any that an order of spins or orbitals brings, so the crystal may be unstable against one.", "The values with spin–orbit coupling rest on a further run, with no atom moved. All the others leave it out. In our tests on six compounds, our DFT code and VASP differed by 0.01 eV per atom on average in the coupling's effect on the formation energy.", "The hull is built from a list of measured and predicted phases of these elements, in the same method. Most of those were relaxed by a learned potential and then loosely by DFT, which in a few left the potential's cell as it was.", "In our tests the cohesive energies of 22 transition metals missed by 0.4 eV per atom on average, and a compound carries its elements' errors in proportion.", "The states at the Fermi level are averaged over about 0.1 eV.", "A label such as Au1 counts that element's sites, in the structure's order.", "The formation energy is relative to fcc Ca, fcc Au, hcp Zn and fcc Al.", "Our list of phases has no other structure of this formula, so none was compared."], "values": {"formation_energy_eV_per_atom": -0.436, "energy_above_hull_meV_per_atom": 78, "cohesive_energy_eV_per_atom": 3.23, "band_gap_eV": 0.0, "states_at_fermi_level_per_eV_per_atom": 0.32, "unenhanced_sommerfeld_coefficient_mJ_per_K2_per_mol_of_atoms": 0.75, "density_g_per_cm3": 11.09, "volume_Å3_per_atom": 18.44, "magnetic_order": "none", "formation_energy_with_spin_orbit_eV_per_atom": -0.448, "band_gap_with_spin_orbit_eV": 0.0, "states_at_fermi_level_with_spin_orbit_per_eV_per_atom": 0.32, "dimensions_of_bonding": 3, "is_polar": false, "nearest_neighbours_Å": {"Au–Al": 2.59, "Au–Zn": 2.6, "Ca–Au": 3.1}, "neighbours": {"Ca": "8 Au (6 at 3.10 and 2 at 3.52 Å) and 6 Zn at 3.39 Å", "Au1": "3 Al at 2.69 Å, 4 Zn (3 at 2.86 and 1 at 2.93 Å), 6 Au (3 at 3.04 and 3 at 3.11 Å) and 1 Ca at 3.52 Å", "Au2": "1 Al at 2.59 Å, 3 Zn at 2.60 Å, 3 Ca at 3.10 Å and 3 Au at 3.11 Å", "Zn": "7 Au (3 at 2.60, 3 at 2.86 and 1 at 2.93 Å), 3 Al at 3.32 Å and 3 Ca at 3.39 Å", "Al": "8 Au (2 at 2.59 and 6 at 2.69 Å) [cube]"}, "lowest_mixture_of_other_formulas": [{"formula": "Ca2Au6Zn3", "space_group": "R-3c", "share_of_atoms": 0.458, "formation_energy_eV_per_atom": -0.567, "structure_is_by_analogy": true}, {"formula": "Au2Zn2Al", "space_group": "P2_1/m", "share_of_atoms": 0.312, "formation_energy_eV_per_atom": -0.313, "structure_is_from": "our own calculations"}, {"formula": "Ca2Au6Al3", "space_group": "R-3c", "share_of_atoms": 0.229, "formation_energy_eV_per_atom": -0.683, "structure_is_from": "OQMD"}], "energy_above_that_mixture_meV_per_atom": 78}, "structure": {"cell": {"a": 4.428, "c": 26.064}, "sites": [["Ca", "3a", 0, 0, 0], ["Au", "6c", 0, 0, 0.1351], ["Au", "6c", 0, 0, 0.4005], ["Zn", "6c", 0, 0, 0.2477], ["Al", "3b", 0, 0, 0.5]], "relaxed_in": "r²SCAN", "before_relaxation": {"source": "a calculated one from the Alexandria database", "space_group": "R-3m", "cell": {"a": 4.534, "c": 25.254}, "sites": [["Ca", "3a", 0, 0, 0], ["Au", "6c", 0, 0, 0.1332], ["Au", "6c", 0, 0, 0.3978], ["Zn", "6c", 0, 0, 0.2502], ["Al", "3b", 0, 0, 0.5]]}}, "notes_on_the_results": {"notes": ["No lower state came from starting with parallel spins."]}, "run_times": {"relaxation_and_ground_state": ["The learned potential PET-MAD, first guess at the structure, which DFT may not use (8 atoms): 13 s on 4 vCPUs (AMD EPYC).", "Our DFT code, r²SCAN single point, 5 runs (8 atoms): from 6 s (256 k-points, light settings) to 19 s (722 k-points) on 4 vCPUs (AMD EPYC), summing to 52 s.", "Our DFT code, r²SCAN relaxation, 2 runs (8 atoms, 5 steps): 8 s (338 k-points) and 13 s (722 k-points) on 16 vCPUs (AMD EPYC).", "Our DFT code, r²SCAN single point with band energies (8 atoms, 392 k-points, bands at 156 k-points): 10 s on 16 vCPUs (AMD EPYC).", "Our DFT code, r²SCAN single point with density of states (8 atoms, 196 k-points, 1,568-point k-mesh for the density of states): 15 s on 4 vCPUs (AMD EPYC).", "Our DFT code, r²SCAN+SOC single point with density of states (8 atoms, 196 k-points, 1,568-point k-mesh for the density of states): 24 s on 16 vCPUs (AMD EPYC).", "Together these used 20 vCPU-minutes."]}}